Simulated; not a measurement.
{"material": "WSi₂ on AlN(000-1)", "family": "contacts to nitride semiconductors", "design": {"semiconductor": "AlN", "face": "(000-1)", "contact": "WSi2"}, "name": "WSi₂ on AlN(000-1)", "semiconductor": "AlN", "semiconductor_face": "(000-1)", "contact": "WSi2", "contact_structure": "MoSi₂ type", "contact_space_group": "I4/mmm", "spin": "none, so any magnetic order is left out", "terminating_element": null, "segregated_element": null, "method": "Periodic cells of alternating semiconductor and contact, each with two interfaces and its own orientation of the contact, which takes the strain. The learned potential PET-MAD chose each cell's endings and arrangement. Our DFT code then relaxed all but the semiconductor's middle in r²SCAN (PAW, 480 eV). A barrier joins r²SCAN's Fermi level to the bulk's HSE06 band edges through the electrostatic potential in that middle, with spin–orbit coupling in the valence edge. It is the named face's, and the interface energy is the mean of that face's and the opposite one's. The interface energy is against the bulk semiconductor and the strained contact, whose strain energy is the learned potential's, at the chemical potentials given, which are in the middle of any range that is left free, and against the pure element for any added atoms. That with no reservoir has each cell at the potentials that favour it least, of those that the two crystals allow. A relaxation has settled once its forces are under 0.12 eV/Å and the next step promises under 0.03 eV, or once they are under 0.35 eV/Å and two steps have gained under 0.03 eV.", "check_against_measurements": {"summary": "This method failed its comparison with measurements on such contacts. Against published electron barriers of 13 contacts on GaN and AlN, it was 1.16 eV off (root mean square), though studies of n-type and p-type layers differ by more than that among themselves. Within one study, the difference between two contacts was 1.00 eV off, which is worse than the 0.42 eV of predicting none. AlGaN₂, BN, most compounds and interface energies are unchecked. That comparison came before the search was made to favour stoichiometric faces, and a rerun of most of its cases was still worse than predicting none. The calculated gaps of GaN and AlN are 3.15 and 5.61 eV, against a measured 3.43 (Liu et al., MRS Proceedings) and 6.02 (Physical Review B 82, 075208, 2010). So these values are this method's, and aren't known to be a real contact's.", "properties": {}}, "notes": ["on this polar face the barrier is rough, as the potential's slope in the semiconductor's middle is followed in a straight line to the face", "every interface is clean and at 0 K; the search lets the outer 3 to 4 Å of each crystal mix, which for a reactive metal can take up most or all of the contact, as that may be only 11 Å thick", "the search is short and can miss the lowest arrangement, and the barriers have no image lowering or band bending", "the k-mesh is shifted to leave out the zone's centre, so states at a band's very edge aren't sampled; a negative barrier means that the Fermi level lies in the band, and its size is rough", "VASP supplied the band edges' small steps from the k-mesh to the true extrema, and the spin–orbit shift", "in choosing the cells, any more or less N than a stoichiometric face has was priced at whichever end of the semiconductor's range of chemical potentials favours it least", "the search could add or remove outer atoms, so the element that meets the contact needn't be the one that usually ends this face"], "electron_barrier_eV": 1.82, "hole_barrier_eV": 3.79, "hse06_band_gap_eV": 5.61, "interface_energy_J_per_m2": 2.74, "interface_energy_with_no_reservoir_J_per_m2": 2.83, "values_are": "means over the cells", "cells_without_a_result": 0, "barrier_standard_error_eV": 0.26, "barrier_standard_error_is": "from these cells' scatter", "chemical_potentials_against_the_elements_eV": {"Al": -1.63, "N": -1.63, "W": -0.47, "Si": -0.23}, "cells": [{"contact_face": "(110)", "contact_strains_percent": [3.4, 2.6], "area_angstrom2": 75.2, "formula": "Al81N81Si48W22", "electron_barrier_eV": 2.08, "hole_barrier_eV": 3.53, "interface_energy_J_per_m2": 2.79, "rough_electron_barrier_at_the_opposite_face_eV": 3.21, "k_mesh": [4, 4, 1], "largest_force_eV_per_angstrom": 0.048, "relaxation_settled": true, "thickest_mixed_layer_angstrom": 0.0, "contact_atoms": 70, "contact_atoms_over_3.6_angstrom_from_the_semiconductors": 48, "structure_from_the_learned_potential": {"lattice_angstrom": [[9.318, 0.0, 0.0], [4.659, 8.069, 0.0], [-4.347, -3.856, 36.405]], "species": ["Si", "Si", "Si", "Si", "Si", "Si", "Si", "Si", "W", "W", "W", "W", "W", "W", "W", "W", "Si", "Si", "Si", "Si", "Si", "Si", "Si", "Si", "Al", "Al", "Al", "Al", "Al", "Al", "Al", "Al", "Al", "N", "N", "N", "N", "N", "N", "N", "N", "N", "Al", "Al", "Al", "Al", "Al", "Al", "Al", "Al", "Al", "N", "N", "N", "N", "N", "N", "N", "N", "N", "Al", "Al", "Al", "Al", "Al", "Al", "Al", "Al", "Al", "N", "N", "N", "N", "N", "N", "N", "N", "N", "Al", "Al", "Al", "Al", "Al", "Al", "Al", "Al", "Al", "N", "N", "N", "N", "N", "N", "N", "N", "N", "Al", "Al", "Al", "Al", "Al", "Al", "Al", "Al", "Al", "N", "N", "N", "N", "N", "N", "N", "N", "N", "Al", "Al", "Al", "Al", "Al", "Al", "Al", "Al", "Al", "N", "N", "N", "N", "N", "N", "N", "N", "N", "Al", "Al", "Al", "Al", "Al", "Al", "Al", "Al", "Al", "N", "N", "N", "N", "N", "N", "N", "N", "N", "Al", "Al", "Al", "Al", "Al", "Al", "Al", "Al", "Al", "N", "N", "N", "N", "N", "N", "N", "N", "N", "Al", "Al", "Al", "Al", "Al", "Al", "Al", "Al", "Al", "N", "N", "N", "N", "N", "N", "N", "N", "N", "Si", "Si", "Si", "Si", "Si", "Si", "Si", "W", "W", "Si", "W", "Si", "W", "Si", "Si", "Si", "W", "W", "Si", "Si", "Si", "Si", "Si", "Si", "Si", "Si", "W", "W", "W", "W", "Si", "Si", "Si", "Si", "Si", "Si", "Si", "Si", "W", "W", "W", "W", "Si", "Si", "Si", "Si"], "cartesian_positions_angstrom": [[7.446, 6.098, -15.089], [5.123, 4.756, -15.079], [7.468, 0.73, -15.06], [9.756, 2.05, -15.04], [12.088, 6.092, -15.037], [5.098, 2.047, -15.031], [9.8, 4.759, -15.026], [2.801, 0.735, -15.031], [7.451, 3.407, -15.101], [5.116, 7.452, -15.109], [9.784, 7.452, -15.068], [2.78, 3.406, -15.053], [6.28, 5.424, -12.989], [8.61, 1.39, -12.912], [10.94, 5.428, -12.864], [3.953, 1.387, -12.863], [6.277, 0.041, -12.844], [6.312, 2.761, -12.826], [3.991, 6.781, -12.829], [1.631, 2.74, -12.801], [8.564, 4.063, -12.802], [8.61, 6.768, -12.81], [1.581, 0.013, -12.804], [3.968, 4.086, -12.785], [9.318, 0.014, -10.326], [7.779, 2.68, -10.326], [6.212, 5.378, -10.317], [9.353, 5.387, -10.294], [3.132, 0.023, -10.296], [12.395, 5.359, -10.286], [4.627, 2.673, -10.286], [1.564, 2.694, -10.195], [10.863, 8.063, -10.177], [7.791, 6.29, -9.705], [4.632, 6.282, -9.702], [6.204, 3.559, -9.702], [9.312, 3.596, -9.678], [1.56, 0.883, -9.678], [7.765, 0.894, -9.681], [3.112, 3.59, -9.631], [10.876, 6.278, -9.639], [4.664, 0.898, -9.64], [4.654, 6.278, -7.773], [7.769, 6.278, -7.771], [6.211, 3.581, -7.773], [1.553, 0.884, -7.747], [9.307, 3.592, -7.746], [7.772, 0.9, -7.744], [3.114, 3.591, -7.722], [10.873, 6.27, -7.716], [4.654, 0.901, -7.717], [6.212, 5.379, -7.204], [10.866, 2.686, -7.187], [7.762, 2.69, -7.18], [4.659, 8.065, -7.18], [9.314, 5.38, -7.172], [7.764, 8.064, -7.172], [6.216, 0.002, -7.176], [3.111, 5.382, -7.164], [4.665, 2.692, -7.164], [0.001, -0.003, -5.267], [10.869, 2.688, -5.267], [12.429, 5.381, -5.258], [7.764, 8.065, -5.262], [4.663, 2.692, -5.258], [6.213, 5.379, -5.281], [10.874, 8.07, -5.26], [7.763, 2.691, -5.267], [9.314, 5.379, -5.262], [7.766, 0.897, -4.687], [9.317, 3.585, -4.688], [10.87, 6.276, -4.687], [1.552, 0.896, -4.687], [3.104, 3.584, -4.687], [4.663, 6.275, -4.686], [4.659, 0.895, -4.687], [6.214, 3.589, -4.686], [7.762, 6.274, -4.686], [7.765, 0.897, -2.781], [9.318, 3.586, -2.781], [10.871, 6.276, -2.781], [1.553, 0.897, -2.781], [3.106, 3.586, -2.781], [4.659, 6.276, -2.781], [4.659, 0.897, -2.781], [6.212, 3.586, -2.781], [7.765, 6.276, -2.781], [0.0, 0.0, -2.193], [10.871, 2.69, -2.193], [12.424, 5.38, -2.193], [7.765, 8.069, -2.193], [4.659, 2.69, -2.193], [6.212, 5.38, -2.193], [10.871, 8.069, -2.193], [7.765, 2.69, -2.193], [9.318, 5.38, -2.193], [0.0, 0.0, -0.294], [10.871, 2.69, -0.294], [12.424, 5.38, -0.294], [7.765, 8.069, -0.294], [4.659, 2.69, -0.294], [6.212, 5.38, -0.294], [10.871, 8.069, -0.294], [7.765, 2.69, -0.294], [9.318, 5.38, -0.294], [7.765, 0.897, 0.294], [9.318, 3.586, 0.294], [10.871, 6.276, 0.294], [1.553, 0.897, 0.294], [3.106, 3.586, 0.294], [4.659, 6.276, 0.294], [4.659, 0.897, 0.294], [6.212, 3.586, 0.294], [7.765, 6.276, 0.294], [7.765, 0.897, 2.193], [9.318, 3.586, 2.193], [10.871, 6.276, 2.193], [1.553, 0.897, 2.193], [3.106, 3.586, 2.193], [4.659, 6.276, 2.193], [4.659, 0.897, 2.193], [6.212, 3.586, 2.193], [7.765, 6.276, 2.193], [0.0, 0.0, 2.781], [10.871, 2.69, 2.781], [12.424, 5.38, 2.781], [7.765, 8.069, 2.781], [4.659, 2.69, 2.781], [6.212, 5.38, 2.781], [10.871, 8.069, 2.781], [7.765, 2.69, 2.781], [9.318, 5.38, 2.781], [0.0, 0.004, 4.667], [10.868, 2.682, 4.675], [12.426, 5.387, 4.676], [7.764, 8.062, 4.67], [4.662, 2.685, 4.679], [6.213, 5.384, 4.667], [10.874, 8.072, 4.672], [7.766, 2.691, 4.672], [9.318, 5.38, 4.672], [7.77, 0.897, 5.302], [9.314, 3.587, 5.276], [10.865, 6.285, 5.278], [1.551, 0.879, 5.294], [3.102, 3.587, 5.249], [4.668, 6.291, 5.286], [4.656, 0.88, 5.285], [6.219, 3.596, 5.274], [7.762, 6.273, 5.287], [3.101, 3.581, 7.122], [6.221, 3.604, 7.16], [10.862, 6.299, 7.162], [9.31, 3.584, 7.162], [4.676, 6.311, 7.171], [7.758, 6.264, 7.173], [4.656, 0.868, 7.174], [1.546, 0.863, 7.185], [7.772, 0.911, 7.197], [4.665, 2.678, 7.669], [12.436, 5.4, 7.686], [1.547, 2.659, 7.712], [9.314, 5.384, 7.779], [7.761, 2.701, 7.808], [6.231, 0.017, 7.829], [6.205, 5.401, 7.829], [7.755, 8.03, 7.843], [9.304, 0.017, 7.908], [4.682, 2.694, 9.508], [3.134, 5.412, 9.52], [1.538, 2.649, 9.57], [9.326, 5.339, 9.668], [7.755, 2.755, 9.708], [6.251, 0.052, 9.732], [6.196, 5.378, 9.744], [7.761, 7.956, 9.747], [9.28, 0.058, 9.846], [3.107, 3.59, 9.961], [10.902, 6.278, 10.157], [4.634, 0.906, 10.175], [9.384, 3.559, 10.216], [6.133, 3.587, 10.222], [4.623, 6.308, 10.361], [1.593, 0.861, 10.38], [7.788, 6.153, 10.475], [7.739, 1.007, 10.525], [3.107, 3.594, 11.736], [11.081, 5.832, 11.88], [4.456, 1.35, 11.894], [4.261, 5.75, 12.094], [1.957, 1.429, 12.103], [7.793, 5.178, 12.253], [7.739, 1.952, 12.298], [9.927, 3.607, 12.387], [5.597, 3.575, 12.393], [10.073, 7.604, 13.072], [6.614, 1.499, 14.63], [11.258, 4.236, 14.492], [8.903, 5.683, 14.627], [4.262, 2.958, 14.496], [6.61, 6.978, 14.584], [8.915, 0.211, 14.59], [4.327, 5.661, 14.669], [1.872, 1.529, 14.668], [8.898, 2.931, 14.56], [6.622, 4.266, 14.562], [11.438, 6.834, 14.783], [4.087, 0.362, 14.791], [0.764, 0.908, 16.853], [3.132, 4.935, 16.835], [5.454, 0.913, 16.873], [7.78, 4.951, 16.824], [12.417, 7.636, 16.929], [10.086, 3.611, 16.828], [7.757, 7.622, 16.923], [5.432, 3.576, 16.833], [3.071, 2.251, 16.832], [5.437, 6.273, 16.857], [7.74, 2.232, 16.825], [10.067, 6.27, 16.868], [8.939, 2.931, 19.082], [11.268, 6.957, 19.126], [4.286, 2.931, 19.09], [6.604, 6.953, 19.117], [6.593, 1.582, 19.111], [8.924, 5.602, 19.097], [1.931, 1.58, 19.085], [4.267, 5.604, 19.105], [11.241, 4.253, 19.089], [8.909, 0.221, 19.125], [6.581, 4.248, 19.091], [4.256, 0.222, 19.116]]}, "structure_relaxed_in_r2scan": {"lattice_angstrom": [[9.318, 0.0, 0.0], [4.659, 8.069, 0.0], [-4.432, -3.912, 36.373]], "species": ["Si", "Si", "Si", "Si", "Si", "Si", "Si", "Si", "W", "W", "W", "W", "W", "W", "W", "W", "Si", "Si", "Si", "Si", "Si", "Si", "Si", "Si", "Al", "Al", "Al", "Al", "Al", "Al", "Al", "Al", "Al", "N", "N", "N", "N", "N", "N", "N", "N", "N", "Al", "Al", "Al", "Al", "Al", "Al", "Al", "Al", "Al", "N", "N", "N", "N", "N", "N", "N", "N", "N", "Al", "Al", "Al", "Al", "Al", "Al", "Al", "Al", "Al", "N", "N", "N", "N", "N", "N", "N", "N", "N", "Al", "Al", "Al", "Al", "Al", "Al", "Al", "Al", "Al", "N", "N", "N", "N", "N", "N", "N", "N", "N", "Al", "Al", "Al", "Al", "Al", "Al", "Al", "Al", "Al", "N", "N", "N", "N", "N", "N", "N", "N", "N", "Al", "Al", "Al", "Al", "Al", "Al", "Al", "Al", "Al", "N", "N", "N", "N", "N", "N", "N", "N", "N", "Al", "Al", "Al", "Al", "Al", "Al", "Al", "Al", "Al", "N", "N", "N", "N", "N", "N", "N", "N", "N", "Al", "Al", "Al", "Al", "Al", "Al", "Al", "Al", "Al", "N", "N", "N", "N", "N", "N", "N", "N", "N", "Al", "Al", "Al", "Al", "Al", "Al", "Al", "Al", "Al", "N", "N", "N", "N", "N", "N", "N", "N", "N", "Si", "Si", "Si", "Si", "Si", "Si", "Si", "W", "W", "Si", "W", "Si", "W", "Si", "Si", "Si", "W", "W", "Si", "Si", "Si", "Si", "Si", "Si", "Si", "Si", "W", "W", "W", "W", "Si", "Si", "Si", "Si", "Si", "Si", "Si", "Si", "W", "W", "W", "W", "Si", "Si", "Si", "Si"], "cartesian_positions_angstrom": [[7.53, 6.173, -15.104], [5.187, 4.821, -15.07], [7.541, 0.796, -15.067], [9.843, 2.126, -15.03], [12.168, 6.162, -15.038], [5.178, 2.121, -15.031], [9.866, 4.842, -15.016], [2.884, 0.788, -15.024], [7.534, 3.479, -15.122], [5.198, 7.518, -15.137], [9.864, 7.52, -15.105], [2.864, 3.477, -15.026], [6.356, 5.494, -13.032], [8.687, 1.457, -12.939], [11.001, 5.535, -12.849], [4.051, 1.425, -12.855], [6.364, 0.121, -12.837], [6.396, 2.842, -12.84], [4.085, 6.853, -12.855], [1.687, 2.797, -12.729], [8.634, 4.141, -12.779], [8.674, 6.834, -12.858], [1.663, 0.073, -12.794], [4.073, 4.176, -12.707], [9.302, 0.034, -10.342], [7.789, 2.656, -10.342], [6.223, 5.384, -10.374], [9.361, 5.364, -10.297], [3.12, 0.04, -10.299], [12.385, 5.337, -10.284], [4.605, 2.67, -10.288], [1.565, 2.694, -10.232], [10.841, 8.048, -10.185], [7.8, 6.293, -9.714], [4.632, 6.282, -9.727], [6.205, 3.557, -9.727], [9.308, 3.58, -9.662], [1.546, 0.886, -9.667], [7.738, 0.878, -9.659], [3.101, 3.58, -9.598], [10.87, 6.271, -9.617], [4.658, 0.891, -9.614], [4.648, 6.274, -7.813], [7.768, 6.276, -7.802], [6.206, 3.575, -7.814], [1.544, 0.885, -7.766], [9.305, 3.581, -7.764], [7.758, 0.891, -7.758], [3.105, 3.583, -7.728], [10.868, 6.264, -7.725], [4.649, 0.896, -7.724], [6.208, 5.376, -7.212], [10.859, 2.68, -7.163], [7.753, 2.686, -7.176], [4.652, 8.059, -7.176], [9.306, 5.372, -7.165], [7.754, 8.06, -7.165], [6.206, -0.006, -7.154], [3.11, 5.38, -7.156], [4.664, 2.69, -7.156], [-0.003, -0.007, -5.278], [10.864, 2.684, -5.269], [12.427, 5.379, -5.267], [7.757, 8.062, -5.271], [4.662, 2.691, -5.267], [6.209, 5.377, -5.299], [10.869, 8.067, -5.262], [7.758, 2.689, -5.278], [9.309, 5.375, -5.27], [7.764, 0.895, -4.677], [9.312, 3.583, -4.676], [10.867, 6.272, -4.676], [1.548, 0.892, -4.676], [3.103, 3.583, -4.676], [4.662, 6.273, -4.677], [4.654, 0.894, -4.676], [6.211, 3.59, -4.677], [7.758, 6.271, -4.678], [7.765, 0.897, -2.781], [9.318, 3.586, -2.781], [10.871, 6.276, -2.781], [1.553, 0.897, -2.781], [3.106, 3.586, -2.781], [4.659, 6.276, -2.781], [4.659, 0.897, -2.781], [6.212, 3.586, -2.781], [7.765, 6.276, -2.781], [0.0, 0.0, -2.193], [10.871, 2.69, -2.193], [12.424, 5.38, -2.193], [7.765, 8.069, -2.193], [4.659, 2.69, -2.193], [6.212, 5.38, -2.193], [10.871, 8.069, -2.193], [7.765, 2.69, -2.193], [9.318, 5.38, -2.193], [0.0, 0.0, -0.294], [10.871, 2.69, -0.294], [12.424, 5.38, -0.294], [7.765, 8.069, -0.294], [4.659, 2.69, -0.294], [6.212, 5.38, -0.294], [10.871, 8.069, -0.294], [7.765, 2.69, -0.294], [9.318, 5.38, -0.294], [7.765, 0.897, 0.294], [9.318, 3.586, 0.294], [10.871, 6.276, 0.294], [1.553, 0.897, 0.294], [3.106, 3.586, 0.294], [4.659, 6.276, 0.294], [4.659, 0.897, 0.294], [6.212, 3.586, 0.294], [7.765, 6.276, 0.294], [7.765, 0.897, 2.193], [9.318, 3.586, 2.193], [10.871, 6.276, 2.193], [1.553, 0.897, 2.193], [3.106, 3.586, 2.193], [4.659, 6.276, 2.193], [4.659, 0.897, 2.193], [6.212, 3.586, 2.193], [7.765, 6.276, 2.193], [0.0, 0.0, 2.781], [10.871, 2.69, 2.781], [12.424, 5.38, 2.781], [7.765, 8.069, 2.781], [4.659, 2.69, 2.781], [6.212, 5.38, 2.781], [10.871, 8.069, 2.781], [7.765, 2.69, 2.781], [9.318, 5.38, 2.781], [0.0, 0.002, 4.67], [10.867, 2.683, 4.681], [12.425, 5.387, 4.682], [7.764, 8.06, 4.674], [4.663, 2.686, 4.686], [6.214, 5.383, 4.672], [10.873, 8.07, 4.676], [7.767, 2.692, 4.678], [9.318, 5.379, 4.679], [7.77, 0.896, 5.289], [9.316, 3.587, 5.273], [10.866, 6.284, 5.273], [1.553, 0.879, 5.283], [3.102, 3.588, 5.243], [4.67, 6.29, 5.278], [4.656, 0.879, 5.276], [6.22, 3.597, 5.271], [7.762, 6.272, 5.278], [3.102, 3.58, 7.126], [6.224, 3.603, 7.17], [10.863, 6.298, 7.169], [9.313, 3.581, 7.173], [4.679, 6.308, 7.174], [7.758, 6.263, 7.174], [4.658, 0.868, 7.175], [1.55, 0.863, 7.182], [7.771, 0.908, 7.191], [4.664, 2.678, 7.65], [12.439, 5.397, 7.674], [1.554, 2.657, 7.697], [9.312, 5.385, 7.761], [7.762, 2.693, 7.788], [6.232, 0.016, 7.812], [6.207, 5.399, 7.818], [7.758, 8.032, 7.818], [9.305, 0.016, 7.874], [4.687, 2.692, 9.5], [3.133, 5.407, 9.521], [1.541, 2.649, 9.571], [9.327, 5.336, 9.67], [7.76, 2.746, 9.707], [6.246, 0.044, 9.733], [6.199, 5.371, 9.761], [7.767, 7.962, 9.738], [9.289, 0.052, 9.824], [3.113, 3.587, 9.95], [10.902, 6.273, 10.13], [4.635, 0.912, 10.151], [9.38, 3.558, 10.158], [6.144, 3.574, 10.177], [4.621, 6.31, 10.33], [1.595, 0.858, 10.346], [7.795, 6.169, 10.452], [7.746, 0.989, 10.502], [3.098, 3.602, 11.745], [11.071, 5.785, 11.864], [4.443, 1.397, 11.882], [4.267, 5.745, 12.061], [1.946, 1.434, 12.074], [7.721, 5.302, 12.238], [7.868, 1.809, 12.288], [9.882, 3.57, 12.363], [5.616, 3.622, 12.359], [10.081, 7.623, 13.049], [6.635, 1.503, 14.558], [11.258, 4.229, 14.438], [8.874, 5.705, 14.555], [4.247, 2.978, 14.437], [6.589, 6.99, 14.541], [8.929, 0.21, 14.542], [4.321, 5.653, 14.628], [1.869, 1.555, 14.637], [8.886, 2.957, 14.556], [6.622, 4.255, 14.542], [11.419, 6.802, 14.755], [4.083, 0.398, 14.75], [0.756, 0.913, 16.811], [3.124, 4.937, 16.798], [5.449, 0.915, 16.825], [7.775, 4.98, 16.777], [12.417, 7.639, 16.864], [10.076, 3.623, 16.782], [7.752, 7.633, 16.863], [5.433, 3.587, 16.784], [3.068, 2.271, 16.795], [5.433, 6.292, 16.81], [7.734, 2.225, 16.778], [10.061, 6.292, 16.828], [8.929, 2.937, 19.041], [11.265, 6.97, 19.095], [4.28, 2.942, 19.045], [6.594, 6.97, 19.089], [6.591, 1.587, 19.063], [8.925, 5.617, 19.048], [1.922, 1.59, 19.032], [4.264, 5.62, 19.053], [11.238, 4.272, 19.051], [8.899, 0.229, 19.098], [6.582, 4.267, 19.042], [4.252, 0.24, 19.071]]}}, {"contact_face": "(101)", "contact_strains_percent": [3.5, -4.7], "area_angstrom2": 66.8, "formula": "Al72N72Si43W20", "electron_barrier_eV": 1.56, "hole_barrier_eV": 4.05, "interface_energy_J_per_m2": 2.69, "rough_electron_barrier_at_the_opposite_face_eV": 2.61, "k_mesh": [4, 4, 1], "largest_force_eV_per_angstrom": 0.065, "relaxation_settled": true, "thickest_mixed_layer_angstrom": 0.0, "contact_atoms": 63, "contact_atoms_over_3.6_angstrom_from_the_semiconductors": 46, "structure_from_the_learned_potential": {"lattice_angstrom": [[6.212, 0.0, 0.0], [0.0, 10.759, 0.0], [1.385, -0.19, 35.967]], "species": ["Si", "Si", "Si", "Si", "Si", "Si", "Si", "Si", "Si", "Si", "W", "W", "W", "W", "W", "Si", "Si", "Si", "Si", "Si", "Al", "Al", "Al", "Al", "Al", "Al", "Al", "Al", "N", "N", "N", "N", "N", "N", "N", "N", "Al", "Al", "Al", "Al", "Al", "Al", "Al", "Al", "N", "N", "N", "N", "N", "N", "N", "N", "Al", "Al", "Al", "Al", "Al", "Al", "Al", "Al", "N", "N", "N", "N", "N", "N", "N", "N", "Al", "Al", "Al", "Al", "Al", "Al", "Al", "Al", "N", "N", "N", "N", "N", "N", "N", "N", "Al", "Al", "Al", "Al", "Al", "Al", "Al", "Al", "N", "N", "N", "N", "N", "N", "N", "N", "Al", "Al", "Al", "Al", "Al", "Al", "Al", "Al", "N", "N", "N", "N", "N", "N", "N", "N", "Al", "Al", "Al", "Al", "Al", "Al", "Al", "Al", "N", "N", "N", "N", "N", "N", "N", "N", "Al", "Al", "Al", "Al", "Al", "Al", "Al", "Al", "N", "N", "N", "N", "N", "N", "N", "N", "Al", "Al", "Al", "Al", "Al", "Al", "Al", "Al", "N", "N", "N", "N", "N", "N", "N", "N", "Si", "Si", "Si", "Si", "Si", "Si", "Si", "Si", "W", "W", "W", "W", "W", "Si", "Si", "Si", "Si", "Si", "Si", "Si", "Si", "Si", "Si", "W", "W", "W", "W", "W", "Si", "Si", "Si", "Si", "Si", "Si", "Si", "Si", "Si", "Si", "W", "W", "W", "W", "W"], "cartesian_positions_angstrom": [[1.764, 6.507, -15.326], [5.5, 8.67, -15.326], [3.025, 0.06, -15.319], [4.251, 4.34, -15.306], [0.533, 2.212, -15.306], [3.207, 8.351, -14.354], [1.917, 4.06, -14.349], [5.664, 6.207, -14.345], [0.724, 10.516, -14.344], [4.461, 1.885, -14.322], [0.903, 8.057, -13.43], [3.344, 5.881, -13.414], [4.629, 10.204, -13.414], [2.144, 1.623, -13.394], [5.821, 3.753, -13.355], [4.786, 7.798, -12.554], [2.306, 9.931, -12.542], [3.485, 3.539, -12.503], [1.048, 5.723, -12.489], [6.077, 1.344, -12.474], [1.507, 8.12, -10.423], [3.116, 5.429, -10.417], [1.581, 2.622, -10.362], [4.733, 2.688, -10.261], [6.148, 0.032, -10.212], [3.082, 10.753, -10.202], [0.034, 5.338, -10.183], [4.657, 8.055, -10.113], [3.117, 3.598, -9.763], [1.58, 6.323, -9.697], [4.674, 6.222, -9.662], [6.212, 9.0, -9.657], [3.074, 8.952, -9.656], [0.068, 3.545, -9.656], [1.532, 0.889, -9.641], [4.599, 0.921, -9.623], [3.108, 3.597, -7.788], [1.57, 6.294, -7.768], [0.01, 8.974, -7.738], [3.083, 8.96, -7.735], [4.659, 6.251, -7.743], [1.545, 0.9, -7.724], [0.026, 3.573, -7.735], [4.638, 0.906, -7.711], [4.656, 8.062, -7.201], [0.018, 5.376, -7.194], [4.658, 2.706, -7.185], [3.103, 5.374, -7.184], [1.577, 2.69, -7.171], [6.199, 0.008, -7.166], [3.094, 10.751, -7.163], [1.545, 8.068, -7.158], [0.008, 5.38, -5.274], [1.551, 8.066, -5.256], [-0.004, 0.002, -5.256], [1.562, 2.692, -5.26], [3.105, 5.376, -5.269], [4.658, 8.066, -5.273], [3.102, 10.756, -5.254], [4.658, 2.698, -5.266], [4.662, 6.274, -4.696], [6.207, 8.965, -4.688], [4.654, 0.902, -4.689], [6.215, 3.587, -4.692], [1.555, 6.273, -4.685], [3.107, 8.962, -4.687], [1.55, 0.897, -4.685], [3.109, 3.588, -4.682], [4.659, 6.276, -2.781], [6.212, 8.966, -2.781], [4.659, 0.897, -2.781], [6.212, 3.586, -2.781], [1.553, 6.276, -2.781], [3.106, 8.966, -2.781], [1.553, 0.897, -2.781], [3.106, 3.586, -2.781], [0.0, 5.38, -2.193], [1.553, 8.069, -2.193], [0.0, 0.0, -2.193], [1.553, 2.69, -2.193], [3.106, 5.38, -2.193], [4.659, 8.069, -2.193], [3.106, 10.759, -2.193], [4.659, 2.69, -2.193], [0.0, 5.38, -0.294], [1.553, 8.069, -0.294], [0.0, 0.0, -0.294], [1.553, 2.69, -0.294], [3.106, 5.38, -0.294], [4.659, 8.069, -0.294], [3.106, 10.759, -0.294], [4.659, 2.69, -0.294], [4.659, 6.276, 0.294], [6.212, 8.966, 0.294], [4.659, 0.897, 0.294], [6.212, 3.586, 0.294], [1.553, 6.276, 0.294], [3.106, 8.966, 0.294], [1.553, 0.897, 0.294], [3.106, 3.586, 0.294], [4.659, 6.276, 2.193], [6.212, 8.966, 2.193], [4.659, 0.897, 2.193], [6.212, 3.586, 2.193], [1.553, 6.276, 2.193], [3.106, 8.966, 2.193], [1.553, 0.897, 2.193], [3.106, 3.586, 2.193], [0.0, 5.38, 2.781], [1.553, 8.069, 2.781], [0.0, 0.0, 2.781], [1.553, 2.69, 2.781], [3.106, 5.38, 2.781], [4.659, 8.069, 2.781], [3.106, 10.759, 2.781], [4.659, 2.69, 2.781], [0.003, 5.383, 4.676], [1.548, 8.061, 4.669], [-0.0, -0.004, 4.669], [1.561, 2.695, 4.661], [3.108, 5.39, 4.667], [4.656, 8.062, 4.669], [3.104, 10.751, 4.659], [4.664, 2.696, 4.66], [4.659, 6.274, 5.315], [6.206, 8.952, 5.291], [4.65, 0.9, 5.259], [6.219, 3.59, 5.279], [1.556, 6.274, 5.32], [3.099, 8.951, 5.288], [1.559, 0.899, 5.263], [3.114, 3.604, 5.275], [4.638, 0.899, 7.124], [1.57, 0.899, 7.131], [3.125, 3.625, 7.144], [0.021, 3.593, 7.152], [3.085, 8.935, 7.165], [6.194, 8.948, 7.172], [4.656, 6.276, 7.206], [1.554, 6.276, 7.214], [6.204, 0.01, 7.682], [1.598, 2.708, 7.75], [4.663, 2.706, 7.747], [3.104, 10.72, 7.758], [-0.001, 5.369, 7.829], [4.633, 8.065, 7.849], [1.53, 8.065, 7.863], [3.112, 5.393, 7.89], [6.186, 0.041, 9.507], [4.676, 2.717, 9.6], [1.676, 2.717, 9.608], [3.091, 10.666, 9.627], [0.01, 5.338, 9.704], [4.606, 8.075, 9.74], [1.483, 8.064, 9.762], [3.138, 5.429, 9.801], [1.58, 0.901, 10.077], [4.593, 0.898, 10.108], [0.086, 3.5, 10.226], [6.126, 9.061, 10.239], [1.507, 6.251, 10.387], [4.741, 6.302, 10.408], [3.197, 3.636, 10.399], [3.029, 8.903, 10.462], [1.277, 0.763, 11.814], [4.823, 1.063, 11.864], [0.087, 2.917, 11.939], [6.147, 9.632, 11.959], [1.247, 6.157, 12.206], [5.066, 6.382, 12.258], [3.316, 3.691, 12.303], [2.929, 8.764, 12.439], [1.94, 2.067, 13.715], [3.13, 6.231, 13.768], [0.705, 8.254, 13.753], [5.573, 4.24, 13.778], [4.396, 10.415, 13.743], [2.031, 10.292, 14.508], [5.793, 1.658, 14.556], [4.568, 8.055, 14.636], [3.323, 3.828, 14.779], [0.825, 5.93, 14.802], [3.55, 1.3, 15.58], [6.035, 9.923, 15.608], [4.737, 5.69, 15.716], [1.007, 3.502, 15.627], [2.297, 7.817, 15.663], [6.179, 7.52, 16.7], [2.443, 5.366, 16.709], [1.216, 1.059, 16.637], [3.703, 9.663, 16.677], [4.941, 3.203, 16.676], [1.389, 9.392, 17.634], [3.862, 7.234, 17.666], [2.625, 2.904, 17.639], [5.12, 0.765, 17.622], [0.132, 5.058, 17.674], [2.822, 0.45, 18.619], [5.303, 9.067, 18.633], [4.053, 4.739, 18.654], [0.334, 2.584, 18.633], [1.567, 6.913, 18.65], [5.466, 6.612, 19.626], [1.732, 4.451, 19.627], [0.508, 0.164, 19.623], [2.987, 8.772, 19.623], [4.23, 2.303, 19.618]]}, "structure_relaxed_in_r2scan": {"lattice_angstrom": [[6.212, 0.0, 0.0], [0.0, 10.759, 0.0], [1.403, -0.173, 35.946]], "species": ["Si", "Si", "Si", "Si", "Si", "Si", "Si", "Si", "Si", "Si", "W", "W", "W", "W", "W", "Si", "Si", "Si", "Si", "Si", "Al", "Al", "Al", "Al", "Al", "Al", "Al", "Al", "N", "N", "N", "N", "N", "N", "N", "N", "Al", "Al", "Al", "Al", "Al", "Al", "Al", "Al", "N", "N", "N", "N", "N", "N", "N", "N", "Al", "Al", "Al", "Al", "Al", "Al", "Al", "Al", "N", "N", "N", "N", "N", "N", "N", "N", "Al", "Al", "Al", "Al", "Al", "Al", "Al", "Al", "N", "N", "N", "N", "N", "N", "N", "N", "Al", "Al", "Al", "Al", "Al", "Al", "Al", "Al", "N", "N", "N", "N", "N", "N", "N", "N", "Al", "Al", "Al", "Al", "Al", "Al", "Al", "Al", "N", "N", "N", "N", "N", "N", "N", "N", "Al", "Al", "Al", "Al", "Al", "Al", "Al", "Al", "N", "N", "N", "N", "N", "N", "N", "N", "Al", "Al", "Al", "Al", "Al", "Al", "Al", "Al", "N", "N", "N", "N", "N", "N", "N", "N", "Al", "Al", "Al", "Al", "Al", "Al", "Al", "Al", "N", "N", "N", "N", "N", "N", "N", "N", "Si", "Si", "Si", "Si", "Si", "Si", "Si", "Si", "W", "W", "W", "W", "W", "Si", "Si", "Si", "Si", "Si", "Si", "Si", "Si", "Si", "Si", "W", "W", "W", "W", "W", "Si", "Si", "Si", "Si", "Si", "Si", "Si", "Si", "Si", "Si", "W", "W", "W", "W", "W"], "cartesian_positions_angstrom": [[1.737, 6.496, -15.335], [5.463, 8.655, -15.357], [2.984, 0.046, -15.361], [4.219, 4.336, -15.313], [0.496, 2.196, -15.331], [3.172, 8.334, -14.386], [1.884, 4.051, -14.381], [5.625, 6.199, -14.37], [0.688, 10.504, -14.397], [4.413, 1.878, -14.37], [0.87, 8.075, -13.457], [3.324, 5.888, -13.413], [4.604, 10.206, -13.476], [2.111, 1.637, -13.424], [5.809, 3.759, -13.364], [4.76, 7.827, -12.553], [2.284, 9.947, -12.576], [3.471, 3.523, -12.562], [1.016, 5.719, -12.557], [6.054, 1.284, -12.522], [1.516, 8.123, -10.382], [3.123, 5.425, -10.394], [1.617, 2.634, -10.391], [4.7, 2.696, -10.285], [6.158, 0.035, -10.263], [3.073, 10.733, -10.226], [0.038, 5.345, -10.24], [4.652, 8.05, -10.157], [3.122, 3.616, -9.706], [1.578, 6.323, -9.69], [4.689, 6.226, -9.652], [6.2, 9.004, -9.657], [3.082, 8.945, -9.63], [0.065, 3.544, -9.692], [1.536, 0.888, -9.648], [4.596, 0.914, -9.648], [3.111, 3.601, -7.794], [1.569, 6.291, -7.785], [0.004, 8.977, -7.761], [3.09, 8.957, -7.743], [4.668, 6.25, -7.761], [1.547, 0.902, -7.756], [0.029, 3.571, -7.781], [4.638, 0.905, -7.749], [4.661, 8.059, -7.181], [0.023, 5.368, -7.186], [4.666, 2.704, -7.183], [3.107, 5.381, -7.17], [1.574, 2.69, -7.169], [6.199, 0.011, -7.166], [3.096, 10.754, -7.16], [1.542, 8.069, -7.154], [0.009, 5.376, -5.282], [1.549, 8.067, -5.265], [-0.004, 0.004, -5.27], [1.561, 2.692, -5.274], [3.107, 5.38, -5.275], [4.661, 8.066, -5.277], [3.103, 10.758, -5.266], [4.662, 2.697, -5.279], [4.665, 6.274, -4.683], [6.209, 8.969, -4.677], [4.656, 0.903, -4.679], [6.217, 3.586, -4.68], [1.555, 6.275, -4.675], [3.107, 8.964, -4.678], [1.551, 0.898, -4.676], [3.11, 3.589, -4.676], [4.659, 6.276, -2.781], [6.212, 8.966, -2.781], [4.659, 0.897, -2.781], [6.212, 3.586, -2.781], [1.553, 6.276, -2.781], [3.106, 8.966, -2.781], [1.553, 0.897, -2.781], [3.106, 3.586, -2.781], [0.0, 5.38, -2.193], [1.553, 8.069, -2.193], [0.0, 0.0, -2.193], [1.553, 2.69, -2.193], [3.106, 5.38, -2.193], [4.659, 8.069, -2.193], [3.106, 10.759, -2.193], [4.659, 2.69, -2.193], [0.0, 5.38, -0.294], [1.553, 8.069, -0.294], [0.0, 0.0, -0.294], [1.553, 2.69, -0.294], [3.106, 5.38, -0.294], [4.659, 8.069, -0.294], [3.106, 10.759, -0.294], [4.659, 2.69, -0.294], [4.659, 6.276, 0.294], [6.212, 8.966, 0.294], [4.659, 0.897, 0.294], [6.212, 3.586, 0.294], [1.553, 6.276, 0.294], [3.106, 8.966, 0.294], [1.553, 0.897, 0.294], [3.106, 3.586, 0.294], [4.659, 6.276, 2.193], [6.212, 8.966, 2.193], [4.659, 0.897, 2.193], [6.212, 3.586, 2.193], [1.553, 6.276, 2.193], [3.106, 8.966, 2.193], [1.553, 0.897, 2.193], [3.106, 3.586, 2.193], [0.0, 5.38, 2.781], [1.553, 8.069, 2.781], [0.0, 0.0, 2.781], [1.553, 2.69, 2.781], [3.106, 5.38, 2.781], [4.659, 8.069, 2.781], [3.106, 10.759, 2.781], [4.659, 2.69, 2.781], [0.004, 5.382, 4.688], [1.547, 8.06, 4.68], [-0.0, -0.003, 4.683], [1.563, 2.696, 4.674], [3.108, 5.391, 4.678], [4.655, 8.062, 4.682], [3.104, 10.75, 4.671], [4.664, 2.696, 4.674], [4.661, 6.273, 5.299], [6.207, 8.954, 5.277], [4.65, 0.9, 5.249], [6.222, 3.589, 5.269], [1.557, 6.274, 5.307], [3.098, 8.953, 5.276], [1.56, 0.902, 5.254], [3.116, 3.606, 5.265], [4.638, 0.896, 7.134], [1.576, 0.899, 7.143], [3.13, 3.632, 7.155], [0.028, 3.588, 7.162], [3.082, 8.934, 7.174], [6.195, 8.947, 7.178], [4.659, 6.274, 7.21], [1.556, 6.275, 7.224], [6.208, 0.011, 7.661], [1.606, 2.705, 7.728], [4.667, 2.702, 7.719], [3.105, 10.72, 7.738], [0.0, 5.363, 7.803], [4.635, 8.063, 7.805], [1.526, 8.062, 7.834], [3.115, 5.4, 7.862], [6.196, 0.042, 9.506], [4.677, 2.718, 9.594], [1.696, 2.717, 9.613], [3.096, 10.659, 9.642], [0.007, 5.334, 9.707], [4.601, 8.069, 9.72], [1.483, 8.054, 9.774], [3.143, 5.435, 9.825], [1.583, 0.898, 10.058], [4.607, 0.902, 10.076], [0.09, 3.49, 10.178], [6.122, 9.059, 10.188], [1.502, 6.243, 10.361], [4.752, 6.309, 10.373], [3.21, 3.638, 10.343], [3.037, 8.9, 10.389], [1.238, 0.767, 11.818], [4.852, 1.047, 11.858], [0.07, 2.924, 11.914], [6.116, 9.624, 11.921], [1.211, 6.05, 12.226], [5.093, 6.489, 12.273], [3.32, 3.764, 12.322], [2.97, 8.677, 12.465], [1.933, 2.087, 13.654], [3.135, 6.231, 13.706], [0.69, 8.271, 13.702], [5.585, 4.249, 13.714], [4.384, 10.414, 13.709], [2.017, 10.327, 14.465], [5.801, 1.679, 14.504], [4.574, 8.061, 14.601], [3.334, 3.831, 14.746], [0.816, 5.956, 14.75], [3.532, 1.324, 15.542], [6.019, 9.948, 15.555], [4.719, 5.697, 15.669], [0.996, 3.522, 15.579], [2.288, 7.828, 15.602], [6.162, 7.524, 16.654], [2.43, 5.364, 16.664], [1.191, 1.067, 16.596], [3.688, 9.656, 16.629], [4.923, 3.21, 16.638], [1.375, 9.396, 17.583], [3.847, 7.238, 17.618], [2.608, 2.912, 17.608], [5.099, 0.773, 17.578], [0.116, 5.072, 17.625], [2.796, 0.456, 18.565], [5.278, 9.076, 18.576], [4.035, 4.745, 18.616], [0.309, 2.595, 18.591], [1.546, 6.912, 18.602], [5.446, 6.618, 19.581], [1.713, 4.459, 19.592], [0.486, 0.169, 19.572], [2.966, 8.773, 19.578], [4.207, 2.31, 19.586]]}}], "notes_on_the_results": {"notes": ["the search could add or remove atoms at the chemical potentials given, as if from a reservoir, and the interface energy includes what that gained; had the two crystals been their only source, with pure elements left over, the same cells would give 2.83 J/m², or less if those elements reacted in turn"]}, "run_times": ["structure search with the learned potential PET-MAD, 3 runs (178 to 232 atoms): 730 to 955 s each on 16 vCPUs (AMD EPYC, Intel Xeon).", "r²SCAN relaxation in our DFT code, 2 runs (207 to 232 atoms): 157 to 398 s each on 16 vCPUs (AMD EPYC).", "r²SCAN single point in our DFT code (232 atoms): 846 s on 16 vCPUs (AMD EPYC).", "r²SCAN single point in our DFT code (207 atoms): 209 s on 16 vCPUs (AMD EPYC)."]}